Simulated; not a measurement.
{"material": "amorphous Si₃N₄ on monolayer MoS₂", "family": "amorphous insulators on monolayer channels", "design": {"channel": "MoS2", "host": "Si", "guest": null, "share": 0.3, "nitrogen": 1}, "what": "one periodic stack of amorphous Si₃N₄ and monolayer MoS₂, with two interfaces", "formula": "Mo12H8N88S24Si64", "method": "A stack is periodic, with one perfect trigonal prismatic sheet of 12 formula units between the two faces of a film of the insulator. The film was melted and quenched alone by the learned potential PET-MAD, with every mass set to 25 u, and four hydrogens on each face, which extra anions balance (two H₂O in an oxide). Restraints kept it within 21 Å, the anions apart, and each hydrogen on an anion near its face. That potential, with D3's dispersion, laid the sheet on the film and set the stack's height. Then r²SCAN+rVV10 relaxed its atoms for up to about eight steps at Γ, and r²SCAN at one other k-point lined up the sheet and the film's middle by the potentials at their atoms. The insulator's edges are medians over 4 cells of the glass alone, which PET-MAD quenched and r²SCAN relaxed. They are from PBE0 with 1/ε∞ of exact exchange, in one snapshot of PET-MAD's zero-point and 300 K vibrations. The sheet is cut from the 2H crystal, as r²SCAN+rVV10 relaxes that. Its edges are the free sheet's in HSE06, each moved as spin–orbit coupling moves r²SCAN's. The code is our DFT code, but for the crystal, the spin–orbit shifts and the glass's ε∞, which are VASP's.", "check_against_measurements": {"summary": "This method failed its check, against 20 barriers for holes by photoemission on MoS₂ and WS₂ of one or more layers. A change of insulator was 1.31 eV off (root mean square), where 0.5 was allowed and predicting no change gives 1.28. The values were 1.0 eV off, and the worst, one each of TiO₂ and ZnO, 2.5 eV. Three changes of channel on silica were 0.95 eV off, against 0.57. Six conduction edges by internal photoemission were from 0.4 eV too low to 1.4 eV too high. These figures are from before hydrogen was tethered to the anions in the melt. The channel's gap, which the barrier for electrons subtracts, is unchecked, as are the density, the permittivity and the bonds.", "properties": {}}, "caveats": ["The barriers rest on the dipoles of the film's faces, which the potential and the assumed amount of hydrogen set, and the standard errors leave that out. The potential feels no long-range field, and nothing keeps a film unpolarised. So a stack's barriers are for the film's middle, between faces whose own can differ by 2 eV. An insulator that is grown on a sheet may meet it quite differently, and its screening of the sheet's gap isn't included.", "A stack has a gap if r²SCAN gives it over 0.3 eV at its one k-point. The others are averaged in, and the mean is unsound if they are the majority.", "By our own rule, a cell is partly crystallised if its cations' strongest Bragg peak is over half a perfect crystal's. Glassy ones have 0.15 to 0.4 of it, and some lie between.", "The hybrid's gaps of these glasses can miss those of real films by about 2 eV either way. Silica's is 9.9 eV against a measured 8.9 (Afanas'ev and Stesmans, 2000).", "The quick quench leaves defects in some films, such as molecules of water, or silicon with under four anions."], "this_stack": {"electron_barrier_ev": 1.62, "hole_barrier_ev": 0.946, "r2scan_gap_at_one_k_point_ev": 1.596}, "mean_of_all_stacks": {"electron_barrier_ev": 1.684, "hole_barrier_ev": 0.883, "percent_with_a_gap": 62.5}, "partly_crystallised": false, "strongest_bragg_peak_of_the_cations": 0.164, "closest_pair_across_without_hydrogen": {"atoms": "S–N", "angstrom": 3.2}, "hydrogens_on_no_anion": 0, "oxygens_with_two_or_more_hydrogens": 0, "silicons_with_under_four_anions": 6, "quench_ps": 14.1, "structure_from_learned_potential": {"lattice_angstrom": [[11.0, 0.0, 0.0], [-5.5, 9.526, 0.0], [0.0, 0.0, 27.108]], "sites_fractional": [["Mo", 0.1825, 0.6554, 0.0549], ["S", 0.849, 0.322, 0.9971], ["S", 0.8484, 0.3215, 0.112], ["Mo", 0.3508, 0.9887, 0.0537], ["S", 0.016, 0.6547, 0.997], ["S", 0.0153, 0.6557, 0.1119], ["Mo", 0.1819, 0.1551, 0.054], ["S", 0.8471, 0.8206, 0.9976], ["S", 0.8519, 0.824, 0.1127], ["Mo", 0.3471, 0.4862, 0.0564], ["S", 0.0142, 0.1546, 0.997], ["S", 0.0157, 0.1559, 0.112], ["Mo", 0.516, 0.8228, 0.0561], ["S", 0.1834, 0.4887, 0.9978], ["S", 0.1794, 0.4877, 0.1126], ["Mo", 0.515, 0.3212, 0.0549], ["S", 0.1823, 0.9881, 0.9962], ["S", 0.1852, 0.9884, 0.1097], ["Mo", 0.6848, 0.6553, 0.0566], ["S", 0.3494, 0.3233, 0.9976], ["S", 0.3475, 0.319, 0.1123], ["Mo", 0.8486, 0.9882, 0.0549], ["S", 0.5164, 0.6533, 0.002], ["S", 0.5165, 0.6554, 0.1136], ["Mo", 0.682, 0.155, 0.0546], ["S", 0.3502, 0.8205, 0.9975], ["S", 0.3485, 0.8235, 0.1124], ["Mo", 0.8491, 0.4881, 0.0547], ["S", 0.5164, 0.1564, 0.9967], ["S", 0.5157, 0.1552, 0.1119], ["Mo", 0.0153, 0.8213, 0.054], ["S", 0.6824, 0.4897, 0.9981], ["S", 0.6824, 0.4863, 0.113], ["Mo", 0.0149, 0.3215, 0.0545], ["S", 0.6812, 0.9866, 0.9976], ["S", 0.6836, 0.9906, 0.1124], ["N", 0.1781, 0.0644, 0.6169], ["N", 0.5156, 0.8911, 0.3909], ["Si", 0.9647, 0.8263, 0.5299], ["Si", 0.1091, 0.8718, 0.3888], ["Si", 0.0227, 0.2985, 0.4841], ["N", 0.8806, 0.1751, 0.7025], ["N", 0.9928, 0.9922, 0.6829], ["Si", 0.2775, 0.1417, 0.242], ["N", 0.0095, 0.158, 0.4512], ["Si", 0.6113, 0.1374, 0.829], ["Si", 0.8797, 0.1194, 0.8263], ["Si", 0.6658, 0.8726, 0.392], ["N", 0.4269, 0.1439, 0.55], ["N", 0.3865, 0.6987, 0.4536], ["Si", 0.7242, 0.2907, 0.4399], ["N", 0.7865, 0.957, 0.8588], ["Si", 0.7052, 0.756, 0.2756], ["N", 0.8215, 0.6727, 0.4978], ["N", 0.9344, 0.3141, 0.5385], ["N", 0.9218, 0.7578, 0.3908], ["N", 0.1805, 0.6737, 0.7517], ["N", 0.6793, 0.7721, 0.4381], ["Si", 0.1733, 0.6712, 0.8176], ["N", 0.3946, 0.3515, 0.5722], ["Si", 0.0582, 0.299, 0.5744], ["N", 0.9632, 0.1446, 0.6068], ["N", 0.8714, 0.5546, 0.299], ["Si", 0.2609, 0.0122, 0.5767], ["N", 0.5109, 0.7177, 0.8934], ["N", 0.7523, 0.2227, 0.6139], ["N", 0.3158, 0.7125, 0.3181], ["N", 0.1416, 0.038, 0.3968], ["Si", 0.2898, 0.6018, 0.6084], ["Si", 0.4899, 0.8406, 0.3293], ["N", 0.9936, 0.918, 0.4749], ["N", 0.3741, 0.3112, 0.2288], ["N", 0.398, 0.9243, 0.4922], ["N", 0.6032, 0.7544, 0.335], ["N", 0.5361, 0.2896, 0.641], ["N", 0.4987, 0.3073, 0.7531], ["Si", 0.4126, 0.9049, 0.8313], ["N", 0.9975, 0.5518, 0.8324], ["Si", 0.2757, 0.8206, 0.5422], ["Si", 0.4081, 0.6206, 0.8447], ["Si", 0.7107, 0.1383, 0.3489], ["Si", 0.9453, 0.1774, 0.3979], ["N", 0.3938, 0.8938, 0.703], ["Si", 0.5078, 0.5442, 0.3512], ["N", 0.1424, 0.288, 0.5262], ["Si", 0.3419, 0.4174, 0.6197], ["Si", 0.4351, 0.0501, 0.7305], ["N", 0.5883, 0.3694, 0.4574], ["N", 0.4972, 0.7913, 0.8116], ["Si", 0.7351, 0.4928, 0.4923], ["N", 0.4686, 0.0404, 0.7904], ["Si", 0.2841, 0.8418, 0.6527], ["N", 0.3399, 0.9169, 0.5976], ["N", 0.4345, 0.473, 0.8366], ["Si", 0.9937, 0.4722, 0.4286], ["Si", 0.5649, 0.1384, 0.2543], ["Si", 0.7242, 0.1072, 0.7364], ["N", 0.8941, 0.2889, 0.4261], ["N", 0.6842, 0.8657, 0.2359], ["N", 0.2493, 0.8207, 0.8462], ["N", 0.111, 0.0239, 0.2153], ["N", 0.1854, 0.4201, 0.6109], ["N", 0.1736, 0.1027, 0.2964], ["Si", 0.9941, 0.0028, 0.6155], ["Si", 0.6413, 0.2316, 0.6548], ["N", 0.9908, 0.2691, 0.8547], ["N", 0.146, 0.8664, 0.5394], ["Si", 0.4335, 0.4703, 0.2493], ["Si", 0.4974, 0.6299, 0.4534], ["N", 0.293, 0.2303, 0.4688], ["N", 0.3197, 0.0993, 0.704], ["N", 0.3638, 0.577, 0.2311], ["Si", 0.6116, 0.8806, 0.8676], ["N", 0.6136, 0.1527, 0.708], ["Si", 0.0027, 0.2594, 0.3015], ["N", 0.72, 0.7572, 0.7802], ["Si", 0.7713, 0.2877, 0.5476], ["Si", 0.5949, 0.7908, 0.7587], ["Si", 0.5528, 0.2974, 0.3492], ["Si", 0.0109, 0.006, 0.2664], ["Si", 0.8631, 0.1766, 0.6424], ["N", 0.848, 0.4621, 0.4578], ["N", 0.6243, 0.4818, 0.3453], ["N", 0.9183, 0.1034, 0.2663], ["N", 0.2292, 0.5535, 0.8371], ["N", 0.3956, 0.5201, 0.5025], ["Si", 0.847, 0.7769, 0.4456], ["Si", 0.3851, 0.8426, 0.4348], ["N", 0.5994, 0.0163, 0.3027], ["Si", 0.2748, 0.5521, 0.2863], ["Si", 0.8996, 0.6367, 0.8176], ["N", 0.7012, 0.9431, 0.7268], ["Si", 0.1841, 0.7144, 0.3542], ["N", 0.5996, 0.2792, 0.8481], ["Si", 0.3127, 0.344, 0.5166], ["N", 0.3878, 0.2483, 0.3717], ["Si", 0.8529, 0.8686, 0.8213], ["N", 0.7555, 0.1558, 0.7968], ["N", 0.6369, 0.2207, 0.3839], ["N", 0.1117, 0.8077, 0.329], ["N", 0.4414, 0.5994, 0.6239], ["N", 0.685, 0.1352, 0.2171], ["Si", 0.9331, 0.7269, 0.3252], ["N", 0.4504, 0.6669, 0.7252], ["Si", 0.9566, 0.4591, 0.3173], ["Si", 0.2062, 0.1694, 0.3531], ["N", 0.9238, 0.7807, 0.8461], ["N", 0.3743, 0.4824, 0.3103], ["N", 0.9444, 0.0376, 0.7856], ["Si", 0.5837, 0.379, 0.8023], ["Si", 0.8926, 0.0194, 0.7254], ["Si", 0.4298, 0.2832, 0.698], ["Si", 0.4982, 0.5768, 0.6827], ["N", 0.8598, 0.2766, 0.3218], ["Si", 0.2767, 0.5798, 0.4955], ["N", 0.929, 0.6896, 0.7514], ["Si", 0.6899, 0.4778, 0.2877], ["N", 0.2659, 0.6618, 0.5499], ["N", 0.0922, 0.4423, 0.2854], ["N", 0.6977, 0.3983, 0.5519], ["Si", 0.7399, 0.0413, 0.248], ["N", 0.4558, 0.502, 0.4111], ["N", 0.2494, 0.6733, 0.6559], ["Si", 0.5238, 0.3112, 0.5775], ["N", 0.6286, 0.5794, 0.2559], ["N", 0.1316, 0.8337, 0.6759], ["Si", 0.4331, 0.3352, 0.4291], ["N", 0.6711, 0.1797, 0.4959], ["Si", 0.1569, 0.0027, 0.6778], ["Si", 0.0719, 0.7218, 0.7237], ["Si", 0.0536, 0.4329, 0.8457], ["N", 0.6545, 0.5987, 0.696], ["N", 0.7305, 0.5262, 0.7974], ["Si", 0.7458, 0.6369, 0.7473], ["N", 0.0484, 0.5478, 0.3709], ["Si", 0.3273, 0.7151, 0.7142], ["N", 0.8832, 0.829, 0.289], ["N", 0.1213, 0.476, 0.4662], ["N", 0.0798, 0.2326, 0.3544], ["N", 0.6044, 0.2918, 0.2881], ["N", 0.7842, 0.0438, 0.378], ["Si", 0.4993, 0.0913, 0.5078], ["N", 0.371, 0.3895, 0.6789], ["N", 0.3885, 0.067, 0.2424], ["N", 0.5556, 0.0013, 0.8717], ["Si", 0.1148, 0.0862, 0.4541], ["N", 0.2336, 0.8181, 0.4074], ["N", 0.9082, 0.8723, 0.5785], ["H", 0.3368, 0.9639, 0.2332], ["H", 0.6004, 0.8156, 0.213], ["H", 0.3258, 0.5782, 0.1972], ["H", 0.0807, 0.0026, 0.18], ["H", 0.3429, 0.3905, 0.8242], ["H", 0.4484, 0.4467, 0.8715], ["H", 0.663, 0.3367, 0.8763], ["H", 0.5168, 0.6851, 0.9277]]}, "structure_after_r2scan": {"lattice_angstrom": [[11.0, 0.0, 0.0], [-5.5, 9.526, 0.0], [0.0, 0.0, 27.108]], "sites_fractional": [["Mo", 0.1617, 0.5754, 0.0514], ["S", 0.8277, 0.2427, 0.993], ["S", 0.8289, 0.2421, 0.1085], ["Mo", 0.3287, 0.9094, 0.0509], ["S", 0.9951, 0.5749, 0.9935], ["S", 0.9949, 0.5757, 0.1088], ["Mo", 0.1609, 0.0747, 0.0506], ["S", 0.827, 0.7406, 0.9935], ["S", 0.8298, 0.7436, 0.1092], ["Mo", 0.3268, 0.4067, 0.0523], ["S", 0.9943, 0.0749, 0.9929], ["S", 0.9933, 0.0755, 0.1078], ["Mo", 0.4943, 0.7418, 0.0517], ["S", 0.1627, 0.4093, 0.9936], ["S", 0.1595, 0.4075, 0.1092], ["Mo", 0.4944, 0.2419, 0.0517], ["S", 0.1616, 0.9083, 0.9929], ["S", 0.1618, 0.9082, 0.1081], ["Mo", 0.6627, 0.5753, 0.0524], ["S", 0.3283, 0.2423, 0.9938], ["S", 0.3262, 0.2393, 0.1092], ["Mo", 0.8276, 0.9082, 0.0507], ["S", 0.4945, 0.5722, 0.9958], ["S", 0.4947, 0.5746, 0.1099], ["Mo", 0.6613, 0.0766, 0.0511], ["S", 0.3283, 0.742, 0.9937], ["S", 0.3281, 0.7429, 0.109], ["Mo", 0.8284, 0.4084, 0.0513], ["S", 0.4946, 0.0768, 0.9935], ["S", 0.4951, 0.0754, 0.1091], ["Mo", 0.9947, 0.7419, 0.0508], ["S", 0.6615, 0.4091, 0.9942], ["S", 0.662, 0.4077, 0.1097], ["Mo", 0.9943, 0.2422, 0.0505], ["S", 0.6604, 0.909, 0.9938], ["S", 0.6618, 0.9099, 0.1085], ["N", 0.1811, 0.0832, 0.618], ["N", 0.5194, 0.9059, 0.3913], ["Si", 0.9696, 0.8452, 0.5307], ["Si", 0.1135, 0.89, 0.3892], ["Si", 0.0295, 0.3192, 0.4847], ["N", 0.8889, 0.1974, 0.7053], ["N", 0.9971, 0.0104, 0.6842], ["Si", 0.2851, 0.1614, 0.2412], ["N", 0.0164, 0.1777, 0.4521], ["Si", 0.6152, 0.1549, 0.8315], ["Si", 0.8839, 0.1345, 0.8286], ["Si", 0.6705, 0.8886, 0.3927], ["N", 0.4319, 0.1647, 0.5515], ["N", 0.3936, 0.7216, 0.4566], ["Si", 0.7428, 0.297, 0.4406], ["N", 0.7918, 0.9712, 0.8606], ["Si", 0.71, 0.7741, 0.2755], ["N", 0.8323, 0.6909, 0.4986], ["N", 0.9369, 0.3302, 0.5389], ["N", 0.9267, 0.7763, 0.391], ["N", 0.1872, 0.6926, 0.7527], ["N", 0.6831, 0.7861, 0.4383], ["Si", 0.1805, 0.6862, 0.8181], ["N", 0.3972, 0.3697, 0.5739], ["Si", 0.062, 0.3179, 0.5754], ["N", 0.9673, 0.164, 0.6085], ["N", 0.8746, 0.572, 0.2994], ["Si", 0.2655, 0.0328, 0.5779], ["N", 0.5177, 0.728, 0.8938], ["N", 0.7589, 0.2434, 0.6156], ["N", 0.3208, 0.7305, 0.3178], ["N", 0.1453, 0.0562, 0.3966], ["Si", 0.296, 0.6228, 0.6096], ["Si", 0.4949, 0.858, 0.3296], ["N", 0.9994, 0.9356, 0.4752], ["N", 0.3806, 0.3306, 0.2268], ["N", 0.4001, 0.946, 0.4924], ["N", 0.6072, 0.7726, 0.3347], ["N", 0.54, 0.308, 0.6427], ["N", 0.4984, 0.32, 0.7557], ["Si", 0.4181, 0.9206, 0.8329], ["N", 0.0043, 0.5663, 0.8325], ["Si", 0.2813, 0.8418, 0.5435], ["Si", 0.4151, 0.6344, 0.8445], ["Si", 0.7146, 0.155, 0.3494], ["Si", 0.9528, 0.1932, 0.3982], ["N", 0.4008, 0.9155, 0.7049], ["Si", 0.5095, 0.5632, 0.3507], ["N", 0.1486, 0.3116, 0.527], ["Si", 0.3448, 0.4361, 0.6211], ["Si", 0.4407, 0.072, 0.7331], ["N", 0.5767, 0.4098, 0.4648], ["N", 0.5036, 0.8075, 0.8132], ["Si", 0.7341, 0.5096, 0.4929], ["N", 0.4729, 0.0573, 0.7928], ["Si", 0.2923, 0.8643, 0.6541], ["N", 0.3461, 0.9385, 0.5988], ["N", 0.4412, 0.4823, 0.8369], ["Si", 0.9977, 0.4938, 0.4291], ["Si", 0.5705, 0.1573, 0.2551], ["Si", 0.7299, 0.1271, 0.7386], ["N", 0.9057, 0.3083, 0.4265], ["N", 0.6898, 0.8851, 0.2362], ["N", 0.2554, 0.8328, 0.8485], ["N", 0.1188, 0.0401, 0.2151], ["N", 0.1891, 0.4411, 0.612], ["N", 0.1811, 0.1241, 0.2957], ["Si", 0.9975, 0.0218, 0.6165], ["Si", 0.6432, 0.2468, 0.656], ["N", 0.9959, 0.2835, 0.8575], ["N", 0.1497, 0.8854, 0.5414], ["Si", 0.4382, 0.4889, 0.2479], ["Si", 0.4992, 0.6469, 0.4536], ["N", 0.2934, 0.2459, 0.4697], ["N", 0.324, 0.1175, 0.7047], ["N", 0.3661, 0.5945, 0.2298], ["Si", 0.617, 0.8945, 0.8694], ["N", 0.6194, 0.1727, 0.7101], ["Si", 0.008, 0.2775, 0.3017], ["N", 0.7255, 0.7745, 0.7815], ["Si", 0.7755, 0.3062, 0.5495], ["Si", 0.6024, 0.8098, 0.7596], ["Si", 0.558, 0.317, 0.3516], ["Si", 0.0178, 0.0244, 0.266], ["Si", 0.8688, 0.197, 0.6451], ["N", 0.8424, 0.4725, 0.4566], ["N", 0.6272, 0.5011, 0.3459], ["N", 0.9249, 0.1221, 0.2664], ["N", 0.2359, 0.5662, 0.8364], ["N", 0.3979, 0.5378, 0.5025], ["Si", 0.8524, 0.7931, 0.4462], ["Si", 0.3901, 0.862, 0.4357], ["N", 0.6031, 0.0344, 0.3034], ["Si", 0.279, 0.5705, 0.2855], ["Si", 0.9045, 0.6504, 0.8177], ["N", 0.7072, 0.9629, 0.7281], ["Si", 0.1891, 0.733, 0.3541], ["N", 0.5996, 0.2957, 0.8503], ["Si", 0.3186, 0.3625, 0.5176], ["N", 0.3925, 0.2684, 0.3731], ["Si", 0.8598, 0.8852, 0.8226], ["N", 0.7599, 0.1723, 0.7995], ["N", 0.643, 0.2382, 0.3864], ["N", 0.1161, 0.826, 0.3292], ["N", 0.4464, 0.6182, 0.6251], ["N", 0.6913, 0.155, 0.2179], ["Si", 0.9373, 0.7449, 0.3254], ["N", 0.4575, 0.6868, 0.7264], ["Si", 0.96, 0.4767, 0.3174], ["Si", 0.212, 0.1881, 0.353], ["N", 0.9318, 0.7963, 0.8457], ["N", 0.3789, 0.501, 0.3086], ["N", 0.9485, 0.0543, 0.7874], ["Si", 0.5828, 0.3976, 0.805], ["Si", 0.8992, 0.0404, 0.7269], ["Si", 0.4338, 0.302, 0.6999], ["Si", 0.504, 0.5958, 0.6836], ["N", 0.8651, 0.294, 0.323], ["Si", 0.2812, 0.6, 0.4971], ["N", 0.9331, 0.702, 0.7517], ["Si", 0.6927, 0.4953, 0.2884], ["N", 0.2709, 0.6825, 0.5515], ["N", 0.0959, 0.4598, 0.2858], ["N", 0.7018, 0.4152, 0.553], ["Si", 0.7473, 0.0612, 0.2479], ["N", 0.4489, 0.5225, 0.4091], ["N", 0.2579, 0.6957, 0.6572], ["Si", 0.5283, 0.3313, 0.5789], ["N", 0.6329, 0.5973, 0.2559], ["N", 0.1378, 0.8533, 0.677], ["Si", 0.4322, 0.3598, 0.4304], ["N", 0.6749, 0.1985, 0.4965], ["Si", 0.1614, 0.0215, 0.6787], ["Si", 0.0787, 0.7414, 0.7246], ["Si", 0.0593, 0.4461, 0.8447], ["N", 0.6593, 0.6158, 0.6971], ["N", 0.734, 0.5413, 0.7983], ["Si", 0.7506, 0.6537, 0.7484], ["N", 0.0525, 0.5662, 0.371], ["Si", 0.3355, 0.7368, 0.7155], ["N", 0.8882, 0.8481, 0.2893], ["N", 0.1247, 0.4989, 0.4674], ["N", 0.0849, 0.2495, 0.3544], ["N", 0.6086, 0.3089, 0.2903], ["N", 0.7886, 0.0616, 0.3794], ["Si", 0.5013, 0.1136, 0.5075], ["N", 0.376, 0.409, 0.6803], ["N", 0.3955, 0.0863, 0.2416], ["N", 0.561, 0.0155, 0.8733], ["Si", 0.1196, 0.1035, 0.4543], ["N", 0.2387, 0.8365, 0.4075], ["N", 0.9116, 0.8919, 0.579], ["H", 0.3444, 0.9839, 0.2312], ["H", 0.6074, 0.8369, 0.2127], ["H", 0.3286, 0.5963, 0.1959], ["H", 0.0899, 0.0112, 0.18], ["H", 0.3497, 0.4023, 0.8229], ["H", 0.4439, 0.4541, 0.8728], ["H", 0.6576, 0.351, 0.8799], ["H", 0.5252, 0.691, 0.927]]}, "definitions": "The barrier for holes is the channel's valence edge less the insulator's, and that for electrons is the insulator's conduction edge less the channel's. By our own rule, the glass's valence edge passes over one filled level for every 20 anions, which in oxides usually puts it 0.2 to 0.7 eV under the highest, and with nitrogen can put it further. Its conduction edge passes over up to as many empty levels that are spread over fewer than ten atoms.", "run_times": ["r²SCAN and HSE06 on the channel in our DFT code, 2 runs (3 to 12 atoms): 8 to 30 s each on 16 vCPUs (AMD EPYC, Intel Xeon).", "melt, quench and vibrations of the glass with PET-MAD, 6 runs (133 atoms): 1,193 to 2,616 s each on 4 vCPUs (AMD EPYC, Intel Xeon).", "r²SCAN relaxation of the glass in our DFT code, 4 runs (133 atoms): 79 to 290 s each on 16 vCPUs (AMD EPYC, Intel Xeon).", "levels of the glass in our DFT code, once with HSE06 and twice with dielectric-dependent PBE0, 4 runs (133 atoms): 159 to 554 s each on 16 vCPUs (AMD EPYC).", "r²SCAN relaxation of the glass in our DFT code, with no result, 2 runs: 426 to 489 s each on 16 vCPUs (AMD EPYC, Intel Xeon).", "melt and quench of the film with PET-MAD, 16 runs (160 atoms): 2,621 to 3,256 s each on 4 vCPUs (AMD EPYC).", "relaxation of the sheet on the film with PET-MAD and D3, 16 runs (196 atoms): 374 to 828 s each on 4 vCPUs (AMD EPYC, Intel Xeon).", "r²SCAN+rVV10 relaxation of the stack in our DFT code, 16 runs (196 atoms): 67 to 146 s each on 16 vCPUs (AMD EPYC)."]}